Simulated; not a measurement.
{"formula": "Bi2Se3", "space_group": "R-3m", "property": "a dopant's or impurity's charge states, levels and formation energy", "of": {"defect": "Si on Bi's site"}, "series": ["Guests on Bi's site in Bi2Se3 (R-3m)", "Si on Bi's site in different crystals"], "results": {"r²SCAN+rVV10": {"method": {"name": "r²SCAN+rVV10 supercell at one k-point, searched from several starting structures in PBEsol, corrected for its size, and set against HSE06's band edges, with the energies of the states that are stable or nearly so from a larger supercell of 95 atoms at four k-points", "program": "VASP 6.6.1 for the supercells and the alignment of the band edges, and our DFT code for the host's permittivities, gap in HSE06 and competing phases, with our own scripts for the search, the relaxations and the size correction", "known_error": "As it's run here, 23 levels of single acceptors were 0.20 eV from measured ones on average, or 48% of their mean depth, and mostly too deep. It gave no value for 1 more, which may be the harder ones. For impurities of all sorts it missed our pass mark in Ge, since it lacked over a fifth of the levels and it often mistook the change from one guest to another: 29 levels were 24% of the gap off on average, and mostly too high. The tests of the method as it's run here weren't blind: the calculation, and our rules for which values count, were refined after results on those cases had been seen, though nothing was fitted to them. With earlier builds and no larger supercell, a blind test missed our pass mark on 15 acceptors, whose depths were 0.20 eV from measured ones on average (75% of the mean depth), and mostly too large. Formation energies were checked only for 8 interstitial 3d metals in Si, and were 0.43 eV (16%) from measured ones on average, and mostly too low.", "formation_energies": "They are VASP's, all lowered by 0.04 eV, which is our DFT code's difference from it on single points at a charge of +1, each with its own elements. That is because VASP's PAW files here are lighter."}, "values": {"host_band_gap_in_HSE06_eV": 0.81, "stable_charges": [1, 0], "transition_levels": [{"charges": "+1/0", "rests_on": "a hydrogen-like model with r²SCAN's band mass", "above_valence_band_eV": 0.81, "below_conduction_band_eV": 0.0, "kind": "shallow donor"}], "formation_energy_with_fermi_level_at_valence_band_top_eV": {"+1": 0.44, "0": 1.25, "-1": 2.06}, "formation_energy_with_fermi_level_in_mid_gap_eV": 0.85, "growth_for_these_energies": {"favours_the_defect": "most", "chemical_potentials_from_elements_at_0_K_eV": {"Si": -0.19, "Bi": 0.0}, "in_equilibrium_with": ["solid BiSiSe₃ (structure by analogy)"]}}, "bader_charges": {"method": "Bader's partition of r²SCAN+rVV10's density in our DFT code, on VASP's structures and spins, in units of e. They are usually much smaller than formal charges.", "by_the_cell's_charge": {"+1": {"guest": 2.08, "atom_that_it_replaces": 1.11, "nearest_neighbours": [{"element": "Se", "count": 4, "mean_charge": -0.9, "in_the_perfect_crystal": -0.72}]}}}, "second_code": {"method": "Our DFT code repeated the stable states in r²SCAN+rVV10 as single points on VASP's structures and spins, with its own PAW files and its own energies of the elements. It then searched each for a lower electronic state, with the spin free and the atoms held. The structures, the band edges, any change in a larger supercell and any hydrogen-like estimate are taken from the first calculation, so those aren't checked.", "formation_energy_from_the_elements_in_mid_gap": {"VASP_eV": 0.69, "dft_eV": 0.65, "difference_as_percent": -5.5}, "search_by_charge": {"+1": "It found no state more than 0.05 eV lower."}}}, "HSE06": {"method": {"name": "HSE06 supercell at one k-point, with the atoms relaxed from where r²SCAN+rVV10 left them after a search in PBEsol, and also from where the other hybrid did, and corrected for its size, with r²SCAN+rVV10's changes of energy in a larger supercell of 95 atoms at four k-points", "program": "Our DFT code, after the semilocal runs in VASP 6.6.1, with our own scripts for the search, the relaxations and the size correction", "known_error": "As it's run here, 22 levels of single acceptors were 0.12 eV from measured ones on average, or 29% of their mean depth. It gave no value for 2 more, which may be the harder ones. For impurities of all sorts it missed our pass mark in Ge, since it lacked over a fifth of the levels and it often mistook the change from one guest to another: 30 levels were 24% of the gap off on average, and mostly too high. The tests of the method as it's run here weren't blind: the calculation, and our rules for which values count, were refined after results on those cases had been seen, though nothing was fitted to them."}, "values": {"host_band_gap_eV": 0.84, "stable_charges": [1, 0], "transition_levels": [{"charges": "+1/0", "rests_on": "a hydrogen-like model with r²SCAN's band mass", "above_valence_band_eV": 0.84, "below_conduction_band_eV": 0.0, "kind": "shallow donor"}]}}, "DD-RSH-CAM": {"method": {"name": "DD-RSH-CAM supercell at one k-point, with the atoms relaxed from where r²SCAN+rVV10 left them after a search in PBEsol, and also from where the other hybrid did, and corrected for its size, with r²SCAN+rVV10's changes of energy in a larger supercell of 95 atoms at four k-points", "program": "Our DFT code, after the semilocal runs in VASP 6.6.1, with our own scripts for the search, the relaxations and the size correction", "known_error": "As it's run here, 20 levels of single acceptors were 0.53 eV from measured ones on average, or 122% of their mean depth, and mostly too deep. We count that as a miss. It gave no value for 4 more, which may be the harder ones. For impurities of all sorts it missed our pass mark in Ge, since it lacked over a fifth of the levels and it often mistook the change from one guest to another: 30 levels were 23% of the gap off on average, and mostly too high. The tests of the method as it's run here weren't blind: the calculation, and our rules for which values count, were refined after results on those cases had been seen, though nothing was fitted to them."}, "values": {"host_band_gap_eV": 0.75, "stable_charges": [1, 0], "transition_levels": [{"charges": "+1/0", "rests_on": "a hydrogen-like model with r²SCAN's band mass", "above_valence_band_eV": 0.75, "below_conduction_band_eV": 0.0, "kind": "shallow donor"}]}}}, "agreement": "The functionals r²SCAN+rVV10, HSE06 and DD-RSH-CAM agree that this defect can turn positive (a donor level), and that it is stable at a charge of +1 and 0. A level counts here however deep it is, and needn't dope the crystal. The one level that can be compared is (+1/0): r²SCAN+rVV10, HSE06 and DD-RSH-CAM make it shallow by the same hydrogen-like model, and differ by under 1% of the gap. These results aren't independent: the hybrids start from r²SCAN+rVV10's structures and spins, or from each other's, and try no other charge, and r²SCAN+rVV10 takes HSE06's band edges.", "formation_energy_from_the_elements_in_mid_gap": {"about": "The guest comes from its element at 0 K, and any atom that it replaces returns to its own, so no compound limits their chemical potentials. The Fermi level is in the middle of HSE06's gap, and each method has its own lowest charge there. The elements have r²SCAN's structures and magnetic orders in each method, but for weak moments and moves worth under 0.05 eV, and any change that r²SCAN found in a larger supercell is added in each. Unless it's noted otherwise, the r²SCAN and rev-vdW-DF2 values are VASP's, shifted by our DFT code's difference from it on single points in r²SCAN. The HSE06 value comes from the same code and supercells as its levels, with no dispersion forces. The rev-vdW-DF2 value comes from single points in VASP on r²SCAN's structures and spins, at each charge within 0.5 eV of the lowest in r²SCAN. HSE06's and rev-vdW-DF2's formation energies haven't been checked against measurements.", "r²SCAN+rVV10": {"program": "VASP, shifted towards our DFT code", "charge": 1, "energy_eV": 0.65}, "HSE06": {"program": "our DFT code", "charge": 1, "energy_eV": 0.34, "by_charge_with_fermi_level_at_valence_band_top_eV": {"+1": -0.08}}, "rev-vdW-DF2": {"program": "VASP, shifted towards our DFT code", "charge": 1, "energy_eV": 0.68}, "agreement": {"on_the_sign": "they agree", "spread_eV": 0.34, "spread_as_percent_of_the_mean_size": 61}}, "explaining_quantities": {"about": "These are for the first supercell, and the charges that came out stable, except those whose energy is only an estimate. Each functional relaxes from the last one's structure, and stops once it's predicted to gain under 8 meV more (16 in r²SCAN, after its first step), so distances may be a few hundredths of an Å off its own minimum, or still the last one's. One k-point can split bonds that should be equal, by as much as 6% for a soft centre in a narrow gap, and so a splitting of that size doesn't show a real distortion. A guest's move off its site may be false too. Orbitals are Kohn–Sham ones at the supercell's one k-point, which misses the band edges, and count from that functional's own valence-band top with no correction for the cell's charge, so they aren't transition levels. The nearest atoms needn't all be bonded.", "host_band_edges_on_r²SCAN+rVV10's_structure_with_the_mean_potentials_aligned": {"r²SCAN+rVV10": {"valence_band_top_eV": 0.0, "conduction_band_bottom_eV": 0.59}, "HSE06": {"valence_band_top_eV": -0.17, "conduction_band_bottom_eV": 0.64}}, "host_static_permittivity_in_r²SCAN_principal_values": [14.5, 81.7, 81.7], "r²SCAN+rVV10": {"moments_and_shares": "within VASP's atomic spheres", "nearest_atoms_of_the_replaced_atom_Å": {"Se": [2.84, 2.85, 2.86, 3.07, 3.07, 3.07]}, "by_charge": {"+1": {"nearest_atoms_Å": {"Se": [2.3, 2.31, 2.32, 2.35, 3.77], "Bi": [3.78]}, "guest_off_its_site_Å": 0.72, "largest_move_of_a_host_atom_Å": 0.81, "the_cell's_moment_μB": 0, "highest_filled_orbital": {"eV": -0.31, "percent_on_the_guest": 0}, "lowest_empty_orbital": {"eV": 1.07, "percent_on_the_guest": 2}}}}, "HSE06": {"moments_and_shares": "Hirshfeld's and Voronoi's, in our DFT code", "nearest_atoms_of_the_replaced_atom_Å": {"Se": [2.84, 2.84, 2.85, 3.06, 3.06, 3.07]}, "by_charge": {"+1": {"nearest_atoms_Å": {"Se": [2.29, 2.3, 2.31, 2.32, 3.76], "Bi": [3.75]}, "guest_off_its_site_Å": 0.72, "largest_move_of_a_host_atom_Å": 0.82, "the_cell's_moment_μB": 0, "highest_filled_orbital": {"eV": -0.31, "percent_on_the_guest": 0}, "lowest_empty_orbital": {"eV": 1.38, "percent_on_the_guest": 2}}}}, "DD-RSH-CAM": {"moments_and_shares": "Hirshfeld's and Voronoi's, in our DFT code", "nearest_atoms_of_the_replaced_atom_Å": {"Se": [2.84, 2.84, 2.85, 3.07, 3.07, 3.07]}, "by_charge": {"+1": {"nearest_atoms_Å": {"Se": [2.29, 2.3, 2.31, 2.33, 3.76], "Bi": [3.75]}, "guest_off_its_site_Å": 0.71, "largest_move_of_a_host_atom_Å": 0.81, "the_cell's_moment_μB": 0, "highest_filled_orbital": {"eV": -0.34, "percent_on_the_guest": 0}, "lowest_empty_orbital": {"eV": 1.27, "percent_on_the_guest": 2}}}}}, "structure": {"host": {"relaxed_in": "r²SCAN+rVV10", "relaxed_by": "our DFT code", "cell": {"a": 4.145, "c": 29.28}, "sites": [["Bi", "6c", 0, 0, 0.3994], ["Se", "3a", 0, 0, 0], ["Se", "6c", 0, 0, 0.2143]], "starting_structure": "a measured one from the Crystallography Open Database"}, "defect_in_r²SCAN+rVV10": {"supercell_vectors_Å": [[-10.362, 3.589, 0.0], [-4.145, -4.786, -9.76], [-6.217, -5.982, 9.76]], "the_16_nearest_atoms_from_the_guest_by_charge_Å": {"+1": [["Se", 1.93, -1.11, 0.58], ["Se", -1.59, -1.29, 1.07], ["Se", 0.33, 2.03, 1.06], ["Se", -1.09, 0.64, -1.98], ["Se", 0.43, -2.73, -2.57], ["Bi", -1.7, 3.34, -0.48], ["Se", 2.57, 1.03, -2.58], ["Bi", -3.78, -0.2, -0.49], ["Bi", -1.62, -3.83, -0.59], ["Bi", 2.51, 3.34, -0.61], ["Se", -1.7, 0.95, 3.85], ["Se", -3.81, 2.2, 1.02], ["Bi", 2.39, -3.82, -0.64], ["Bi", 4.51, -0.14, -0.64], ["Se", 0.49, -2.58, 3.8], ["Se", 2.48, 0.99, 3.82]]}}}, "notes": {"on all the methods": ["Charges from +1 to −1 were calculated, in a supercell of 50 atoms whose images lie 11.0 Å apart. There, at one mean-value k-point, away from Γ, VASP relaxed 47 defect structures with PBEsol, and then, with r²SCAN+rVV10, the best at each charge that the defect held. A relaxation stops, often at its first step in the second functional, once it is predicted to gain under 4 meV more in the first or 8 meV in the second (16 after its first step), and that gain is counted. One that runs out of steps may have up to 50 meV left. The size correction (after Kumagai and Oba) uses a static permittivity of 15 to 82 by axis. Of the structures in PBEsol, 28 began from random distortions, at charges of +1, 0 and −1, and one of these came to no usable end. Where PBEsol left other forms near the best there, the lowest few were relaxed in r²SCAN+rVV10 too. Last, three in PBEsol began from the best structure of a nearby charge. That stage found no clearly lower state that is counted.", "Only the nearest neighbours are listed, so longer bonds may be left out.", "Every value leaves out spin–orbit coupling, which in r²SCAN+rVV10 narrows the host's gap by 0.55 eV (91%).", "The host was relaxed with its symmetry kept. On a coarser k-mesh that both codes took, VASP's gap with the supercell's PAW files differs from our DFT code's in HSE06 by +0.001 eV (+0.1%), and in DD-RSH-CAM by +0.022 eV (+3.0%).", "DD-RSH-CAM's share of exact exchange comes from the electronic permittivity in r²SCAN, and wasn't made self-consistent. Fitted to the screening in the random-phase approximation on r²SCAN's bands, its inverse range is 1.19 Å⁻¹.", "Spin–orbit coupling closes the host's gap in r²SCAN, or nearly does, and may invert its bands, so that gap's change may understate how far the edges move.", "The search can still miss a lower structure. In 91 settled defects of a random sample, twelve further random starting structures at each charge that they held lowered the least energy at some Fermi level by over 0.1 eV in 11, in r²SCAN's first supercell. The median of those falls was 0.4 eV (17% of the gap), and the largest 1.9 eV. Counting unstable charges too, 27 of 424 states fell by over 0.1 eV. This record's values include no such further random structures.", "To scale any error here, 0.1 eV is 12% of this crystal's gap in HSE06. The tests and other runs of ours that the methods' notes cite mostly used earlier builds of the programs."], "on r²SCAN+rVV10": ["Aligned by the mean electrostatic potential, HSE06's valence-band top lies 0.17 eV below r²SCAN+rVV10's, and its conduction-band bottom 0.05 eV above r²SCAN+rVV10's, whose gap is 0.59 eV with the supercell's settings. Unless it is said below, a deep level stays put while those edges move, so its depth changes by that edge's shift.", "With r²SCAN+rVV10, VASP also relaxed the states that are stable or nearly so in a larger supercell, of 95 atoms whose images lie 14.3 Å apart, and corrected them likewise. That changed their energies by +0.10 eV at +1, −0.02 eV at 0 and +0.04 eV at −1. In that cell they and the perfect crystal were last relaxed with four k-points in place of one, which by itself changed their energies by up to 0.17 eV. The results include those changes, while the structures are the first cell's. Any other charge takes the change of the nearest one that was repeated. Counting from the valence-band top, the first cell alone gave (+1/0) shallow, under 0.01 eV from the conduction-band bottom by a hydrogen-like model. A still larger cell might move the formation energy by up to as much again, either way.", "The level (+1/0) is shallow: no deeper state of its electron was found by a search that began in PBEsol, and a hydrogen-like model with a calculated band mass of 0.17 free-electron masses binds it by under 0.01 eV. No negative state was found to be stable in the gap (though −1 misses by only 0.01 eV).", "At a charge of +1, it has 4 Se at 2.30 to 2.35 Å, where Bi had 6 Se at 2.85 to 3.08 Å (of which 2 Se are now 3.78 Å away), and lies 0.7 Å off the site, and 2 Se atoms have moved 0.8 Å towards the defect's site.", "At a charge of −1 it or the atoms near it can rearrange, but the best such structure that was found misses being stable by 0.01 eV where it comes nearest: it has 6 Se at 2.52 to 3.17 Å, where Bi had 6 Se at 2.85 to 3.08 Å.", "The chemical potentials rest on energies at 0 K in r²SCAN+rVV10, by our DFT code, of the elements, the host and any competing phases, each relaxed within its symmetry and searched for lower magnetic states in small cells. Those phases were picked from lists of known and predicted crystals by earlier calculations and learned potentials' estimates, so one may have been missed. Unmeasured cells that seem to be only the host with a little of the guest weren't counted.", "The formation energy depends only on the difference between the two chemical potentials, and other pairs may give the same.", "The potentials depend on a compound of which our lists have no measured structure. If it isn't really so stable, the defect would usually cost less."], "on HSE06": ["Our DFT code then relaxed the perfect cell and four of the defect's structures in HSE06, on the same lattice but without dispersion forces. The perfect cell's atoms moved by up to 0.03 Å, which gained 0.04 eV, and the defect's structures were given the same moves beforehand. The valence-band top and the gap of 0.84 eV are HSE06's by our DFT code for the crystal's own cell, whose atoms were relaxed likewise, but on a k-mesh and with its symmetry kept. That widened the gap by 0.03 eV.", "At each structure's end our DFT code searched for a lower electronic state, with the net spin free. The atoms were held in that search, so it can miss a state that is lower only once they have moved. For the states that count it found none more than 0.03 eV lower.", "At a charge of 0 the defect was also relaxed from the structure and spin that it has in DD-RSH-CAM, which gave no clearly lower state that it holds tightly.", "With r²SCAN+rVV10, VASP also relaxed the states that are stable or nearly so in a larger supercell, of 95 atoms whose images lie 14.3 Å apart, and corrected them likewise. That changed their energies by +0.10 eV at +1, −0.02 eV at 0 and +0.04 eV at −1. In that cell they and the perfect crystal were last relaxed with four k-points in place of one, which by itself changed their energies by up to 0.17 eV. HSE06 wasn't run in that cell, and its energies at those charges are given the same changes. Any other charge takes the change of the nearest one that was repeated.", "As the Fermi level rises through the gap, the defect's charge goes from +1 to 0. (+1/0) is shallow: no deeper state of its electron was found, and a hydrogen-like model with a calculated band mass of 0.17 free-electron masses binds it by under 0.01 eV. No negative state was found to be stable in the gap (though the crossing (+1/−1) lies only 0.11 eV inside the conduction band).", "Counting from the valence-band top, the study from r²SCAN+rVV10's energies, in HSE06's gap of 0.81 eV on r²SCAN's structure, has (+1/0) shallow, under 0.01 eV from the conduction-band bottom by a hydrogen-like model.", "At a charge of +1, it has 4 Se at 2.29 to 2.32 Å, where Bi had 6 Se at 2.84 to 3.07 Å (of which 2 Se are now 3.76 to 3.79 Å away), and lies 0.7 Å off the site, and 2 Se atoms have moved 0.8 Å towards the defect's site.", "At a charge of −1 it can rearrange, but the best such structure that was found misses being stable by 0.21 eV where it comes nearest: it has 6 Se at 2.51 to 3.18 Å, where Bi had 6 Se at 2.84 to 3.07 Å.", "The defect's own relaxation in HSE06 gained 0.02 eV at +1, 0.07 eV at 0 and 0.01 eV at −1.", "A shallow level's depth isn't the hybrid's own, since the model takes the mass and permittivity that the study in r²SCAN used."], "on DD-RSH-CAM": ["Our DFT code then relaxed the perfect cell and four of the defect's structures in DD-RSH-CAM, on the same lattice but without dispersion forces. The perfect cell's atoms moved by up to 0.01 Å, which gained 0.01 eV, and the defect's structures were given the same moves beforehand. The valence-band top and the gap of 0.75 eV are DD-RSH-CAM's by our DFT code for the crystal's own cell, whose atoms were relaxed likewise, but on a k-mesh and with its symmetry kept. That widened the gap by 0.02 eV. DD-RSH-CAM's share of exact exchange falls from 100% at short range to 6% at long range, which is the inverse of the crystal's electronic permittivity, and is half way between at 0.4 Å.", "At each structure's end our DFT code searched for a lower electronic state, with the net spin free. The atoms were held in that search, so it can miss a state that is lower only once they have moved. For the states that count it found none more than 0.03 eV lower.", "At a charge of 0 the defect was also relaxed from the structure and spin that it has in HSE06, which gave no clearly lower state that it holds tightly.", "With r²SCAN+rVV10, VASP also relaxed the states that are stable or nearly so in a larger supercell, of 95 atoms whose images lie 14.3 Å apart, and corrected them likewise. That changed their energies by +0.10 eV at +1, −0.02 eV at 0 and +0.04 eV at −1. In that cell they and the perfect crystal were last relaxed with four k-points in place of one, which by itself changed their energies by up to 0.17 eV. DD-RSH-CAM wasn't run in that cell, and its energies at those charges are given the same changes. Any other charge takes the change of the nearest one that was repeated.", "As the Fermi level rises through the gap, the defect's charge goes from +1 to 0. (+1/0) is shallow: no deeper state of its electron was found, and a hydrogen-like model with a calculated band mass of 0.17 free-electron masses binds it by under 0.01 eV. No negative state was found to be stable in the gap (though the crossing (+1/−1) lies only 0.07 eV inside the conduction band).", "Counting from the valence-band top, the study from r²SCAN+rVV10's energies, in HSE06's gap of 0.8 eV, has (+1/0) shallow, under 0.01 eV from the conduction-band bottom by a hydrogen-like model.", "At a charge of +1, it has 4 Se at 2.29 to 2.33 Å, where Bi had 6 Se at 2.85 to 3.08 Å (of which 2 Se are now 3.76 to 3.78 Å away), and lies 0.7 Å off the site, and 2 Se atoms have moved 0.8 Å towards the defect's site.", "At a charge of −1 it can rearrange, but the best such structure that was found misses being stable by 0.14 eV where it comes nearest: it has 6 Se at 2.51 to 3.18 Å, where Bi had 6 Se at 2.85 to 3.08 Å.", "The defect's own relaxation in DD-RSH-CAM gained 0.02 eV at +1, 0.03 eV at 0 and 0.01 eV at −1.", "A shallow level's depth isn't the hybrid's own, since the model takes the mass and permittivity that the study in r²SCAN used."]}, "run_times": ["HSE06 single point, with a search for lower states, in our DFT code (50 atoms): 181 s on 8 vCPUs (AMD EPYC).", "HSE06 relaxation, with a search for lower states, in our DFT code, 5 runs (50 atoms): 203 to 665 s each on 8 vCPUs (AMD EPYC, Intel Xeon).", "HSE06 band edges of the host in our DFT code (5 atoms): 5 s on 16 vCPUs (AMD EPYC).", "HSE06 relaxation of the host's own cell in our DFT code (5 atoms): 45 s on 8 vCPUs (Intel Xeon).", "HSE06 band edges of the host in our DFT code (5 atoms): 14 s on 8 vCPUs (AMD EPYC).", "DD-RSH-CAM single point, with a search for lower states, in our DFT code (50 atoms): 342 s on 8 vCPUs (AMD EPYC).", "DD-RSH-CAM relaxation, with a search for lower states, in our DFT code, 5 runs (50 atoms): 187 to 1,169 s each on 8 vCPUs (AMD EPYC, Intel Xeon).", "DD-RSH-CAM band edges of the host in our DFT code, 2 runs (5 atoms): 8 to 17 s each on 16 vCPUs (AMD EPYC, Intel Xeon).", "DD-RSH-CAM relaxation of the host's own cell in our DFT code (5 atoms): 32 s on 8 vCPUs (AMD EPYC).", "HSE06 single point of a reference in our DFT code, 2 runs (2 atoms): 7 to 16 s each on 8 vCPUs (AMD EPYC).", "r²SCAN+rVV10 single point, with a search for lower states, in our DFT code, 2 runs (50 atoms): 84 to 154 s each on 8 vCPUs (Intel Xeon).", "r²SCAN+rVV10 single point of a reference in our DFT code, 2 runs (2 atoms): 3 to 14 s each on 8 vCPUs (AMD EPYC, Intel Xeon)."]}